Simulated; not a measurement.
{"property": "hyperfine couplings of a paramagnetic defect, as ESR and ENDOR would see them", "host": "monoclinic HfO₂", "formula": "HfO2", "defect": "Sn on a site of Hf next to an interstitial N", "symbol": "Sn_Hf–N_i", "charge": 0, "spin_S": "1/2", "method": "Every coupling is calculated by DFT, and not measured, in the plane-wave PAW program VASP 6.6.1 (a patched build), with the tensors as in Szász, Hornos, Marsman and Gali (Phys. Rev. B 88, 075202). Each is under its method's name: the screened hybrid HSE06; DD-PBE0, an unscreened hybrid with a share of 1/ε∞ = 0.22 of exact exchange (with ε∞ from r²SCAN in our DFT code); the meta-GGA r²SCAN; or the GGA PBEsol. With less exact exchange a trapped carrier tends to spread further. The cell has 144 sites, on r²SCAN's lattice from our DFT code, with the Γ point alone, a cutoff of 400 eV and the PAW files Hf_sv, N, O and Sn_d_GW. The starting structure and the spin came from an earlier search over sites, shapes and spins, in r²SCAN and HSE06 in our DFT code. HSE06 relaxed it at that spin, aiming at forces under 0.05 eV/Å. Each method was then made self-consistent at that one structure and spin, from HSE06's orbitals. The contact term includes VASP's perturbative term for the core's polarisation at N and O, which VASP finds with a GGA's potential in every method. It leaves out the frozen core's polarisation at Hf and Sn. No quadrupole coupling is given for Hf, as the field gradient there depends too much on the PAW file or on spin–orbit coupling. The calculation is scalar-relativistic, with no spin–orbit coupling, and so has no g shift and no orbital term. It has no vibrations either. Nuclear spins, moments and abundances are from EasySpin's table, after Stone (IAEA INDC(NDS)-0658 and 0650).", "lab_check": "For nuclei other than transition-metal guests' own, the method passed its check against 73 measured couplings of 45 centres: HSE06's median error in a coupling's size was 7%, with 65 within 30%. DD-PBE0's was 7%, r²SCAN's 10% and PBEsol's 19%. HSE06's median error in 16 measured quadrupole couplings' sizes was 8%, and 58 of 71 centres had the point group of their source's model. Signs weren't checked, and many of the measured values were read from abstracts or from others' tables. Another 8 measured centres have no finished calculation.", "known_error": "In tests in HSE06 on a few centres, the largest coupling of the atom with the most spin changed by up to 7% in a cell twice as large (5 centres, in SiC, AlN, Si₃N₄ and HfO₂), by up to 3% with a higher cutoff and finer grids (9 centres), and by under 1% when relaxed further (10). In the first two of those tests, weaker couplings changed by up to 11% and 6%. All of those were at the Γ point. For five more centres in smaller cells of InGaZnO₄, In₂O₃ and ZnO, three of them at a mean-value point, the higher cutoff and finer grids changed none by over 4%. In narrower gaps the spin reaches further, and the errors are larger: for Se⁺ in Si, in PBEsol, 512 sites on a mesh changed the nearest Si's coupling by about 20%, and a weaker one by over a factor of two. Each PAW file was tested on a few small radicals or free ions, against all-electron X2C in PySCF in the same functional, with the coupling's operator by our own code. Each isotope below has VASP's error in a for the worst test with s-like spin, and for the worst with pure p or d spin, whose a comes from polarisation alone, where there was such a test. Those errors are percentages of the all-electron HSE06 value, and a positive one lies on the side away from zero. With p or d spin, much of r²SCAN's and PBEsol's difference from HSE06 in a is this error in the core's treatment, so b and the atoms' spins compare the functionals more fairly. The field gradients weren't tested in that way. Quadrupole couplings of B, Zn, Ga, Ge and In may be somewhat off. Searching 61 defects again, with three times the random moves, found a lower state at 7 of their 183 stable charges (4%).", "definitions": "Couplings are for H = S·A·I, with the state's whole spin S, and include the sign of the isotope's magnetic moment. The isotropic part a is the contact term. The axial part b is half of the dipolar principal value of largest size, so an axial tensor has a + 2b along its axis and a − b across it. At g = 2, 28.0 MHz splits a line by 1 mT. Vzz is the electric field gradient's principal value of largest size, and η is |Vxx − Vyy|/|Vzz|. In the methods other than HSE06, b and Vzz are from the principal values whose axes lie nearest to HSE06's. An atom's spin is the net spin, in electrons, of all the space that is nearer to it than to any other atom, so a vacancy's is shared among its neighbours. The parts by angular momentum are those within its PAW sphere, which misses much of a diffuse orbital and can take in some of a neighbour's. Places are in Å from the defect's middle. They and the axes are in the Cartesian frame of the primitive cell below. A small v is a vacancy.", "structure_in_HSE06": {"in_words": "One O lies between the sites, with 1 N at 1.32 Å, 2 Hf at 2.15 to 2.48 Å, 4 O at 2.40 to 2.64 Å and 1 Sn at 2.70 Å. One Sn lies 0.31 Å from a 7-fold site of Hf, with 5 O at 2.02 to 2.14 Å and 1 N at 2.09 Å. One N lies on a 3-fold site of O, with 1 O at 1.32 Å, 1 Sn at 2.09 Å and 2 Hf at 2.25 to 2.41 Å.", "atoms_as_element_x_y_z_spin": ["O 0.32 1.11 0.43 0.36", "Sn -0.72 -1.36 0.14 0.00", "N 0.40 0.25 -0.57 0.54", "O 1.07 -2.27 0.32 0.02", "O -1.38 -2.55 -1.40 0.00", "O -1.81 -2.75 1.20 0.00", "O -2.22 -0.06 0.90 0.00", "O -0.04 -0.71 2.06 0.00", "Hf 2.23 1.54 -0.45 0.00", "O 1.24 3.31 0.13 0.00", "Hf -0.30 1.07 -2.73 0.03", "Hf -1.04 1.02 2.50 0.00", "O -1.87 0.04 -1.80 0.02", "O 0.65 2.14 2.82 0.00", "O -1.79 2.52 1.15 0.01", "O 1.44 2.10 -2.31 0.00", "O 2.86 0.00 0.96 0.00", "O 0.91 -0.45 -3.33 0.00", "O -1.30 2.60 -1.45 0.00"]}, "spin_on_all_atoms_by_element": {"HSE06": {"Hf": 0.03, "N": 0.54, "O": 0.44, "Sn": 0.0}, "DD-PBE0": {"Hf": 0.03, "N": 0.54, "O": 0.44, "Sn": 0.0}, "r²SCAN": {"Hf": 0.03, "N": 0.53, "O": 0.45, "Sn": 0.0}, "PBEsol": {"Hf": 0.04, "N": 0.49, "O": 0.47, "Sn": 0.0}}, "isotopes": {"¹¹⁹Sn": {"I": "1/2", "γ/2π_MHz/T": -15.966, "natural_abundance_percent": 8.59, "tests_on_radicals": {"with s-like spin": {"all_electron_a_in_HSE06_MHz": -4108, "VASP's_error_percent": {"HSE06": -2, "r²SCAN": -3, "PBEsol": 4}}, "with pure p spin": {"all_electron_a_in_HSE06_MHz": -1134, "VASP's_error_percent": {"HSE06": -9, "r²SCAN": -22, "PBEsol": 8}}, "VASP's_error_in_b_in_HSE06_percent": 0}}, "¹⁷O": {"I": "5/2", "γ/2π_MHz/T": -5.774, "Q_barn": -0.0256, "natural_abundance_percent": 0.038, "tests_on_radicals": {"with s-like spin": {"all_electron_a_in_HSE06_MHz": -275, "VASP's_error_percent": {"HSE06": 3, "r²SCAN": 15, "PBEsol": 6}}, "with pure p spin": {"all_electron_a_in_HSE06_MHz": -58.8, "VASP's_error_percent": {"HSE06": 5, "r²SCAN": 69, "PBEsol": 19}}, "VASP's_error_in_b_in_HSE06_percent": 2}}, "¹⁴N": {"I": "1", "γ/2π_MHz/T": 3.078, "Q_barn": 0.02044, "natural_abundance_percent": 99.632, "tests_on_radicals": {"with s-like spin": {"all_electron_a_in_HSE06_MHz": 127, "VASP's_error_percent": {"HSE06": 2, "r²SCAN": 13, "PBEsol": 5}}, "with pure p spin": {"all_electron_a_in_HSE06_MHz": 26.2, "VASP's_error_percent": {"HSE06": 6, "r²SCAN": 67, "PBEsol": 22}}, "VASP's_error_in_b_in_HSE06_percent": 3}}, "¹⁷⁷Hf": {"I": "7/2", "γ/2π_MHz/T": 1.728, "Q_barn": 3.37, "natural_abundance_percent": 18.6, "tests_on_radicals": {"with pure d spin": "none", "with s-like spin": {"all_electron_a_in_HSE06_MHz": 511, "VASP's_error_percent": {"HSE06": 10, "r²SCAN": 10, "PBEsol": 12}}, "VASP's_error_in_b_in_HSE06_percent": -7}}}, "about_the_shells": "No symmetry was imposed on the runs. The approximate point group has those of the crystal's operations that keep the nearby atoms within 0.07 Å (0.2 Å in a flexible network, if its bonds match), and the main spins and their couplings within 15%, in HSE06 or on a mesh if one was run. Spins and tensors are averaged over it, since the supercell and its k-point often have less symmetry than the defect. Where they split like nuclei by more than that, the group found is too low. A shell is the nuclei of one element that lie about as far from the defect's middle and whose principal values match within about 5% of the largest, by symmetry or by chance. Its values are their mean, and its place, neighbours and axis are those of one of them. Only the defect's own atoms, those with the most spin and the most strongly coupled are given, and none that lies nearly as close to the defect's image in the next cell. The values are for one frozen structure, whose spin can be gathered on fewer atoms than ESR finds. A real centre that hops or tunnels between like distortions shows their average, and one on another of the host's sites may differ.", "approximate_point_group": "C1", "shells": [{"nucleus": "¹¹⁹Sn", "count": 1, "role": "the defect's own", "place_Å": "-0.72 -1.36 0.14", "from_the_nearest_atom_with_the_most_spin_Å": 2.09, "neighbours": "5 O at 2.02 to 2.14 Å and 1 N at 2.09 Å", "spin_on_each_atom": {"HSE06": -0.003, "DD-PBE0": -0.003, "r²SCAN": -0.003, "PBEsol": -0.001}, "spin_in_its_sphere_in_HSE06": {"s": -0.005, "p": -0.003, "d": 0.002, "f": 0.002}, "isotropic_a_MHz": {"HSE06": 234, "DD-PBE0": 223, "r²SCAN": 269, "PBEsol": 181}, "axial_b_MHz": {"HSE06": 6.14, "DD-PBE0": 5.92, "r²SCAN": 6.22, "PBEsol": 4.89}, "principal_values_in_HSE06_MHz": [246, 232, 223], "axis_of_b_in_HSE06": "-0.11 0.72 -0.68"}, {"nucleus": "¹⁷O", "count": 1, "role": "the defect's own", "place_Å": "0.32 1.11 0.43", "from_the_nearest_atom_with_the_most_spin_Å": 1.32, "neighbours": "1 N at 1.32 Å and 2 Hf at 2.15 to 2.48 Å", "spin_on_each_atom": {"HSE06": 0.361, "DD-PBE0": 0.361, "r²SCAN": 0.353, "PBEsol": 0.351}, "spin_in_its_sphere_in_HSE06": {"s": 0.006, "p": 0.303}, "isotropic_a_MHz": {"HSE06": -36.1, "DD-PBE0": -33.4, "r²SCAN": -51.9, "PBEsol": -17.2}, "core's_part_of_a_in_HSE06_MHz": 54.1, "axial_b_MHz": {"HSE06": -64.8, "DD-PBE0": -64.5, "r²SCAN": -62.9, "PBEsol": -60.3}, "principal_values_in_HSE06_MHz": [-166, 30.6, 26.7], "axis_of_b_in_HSE06": "0.62 -0.61 0.49", "quadrupole_coupling_eQVzz/h_MHz": {"HSE06": -9.9, "DD-PBE0": -9.87, "r²SCAN": -9.96, "PBEsol": -9.31}, "η_in_HSE06": 0.76}, {"nucleus": "¹⁴N", "count": 1, "role": "the defect's own and the one with the most spin in HSE06", "place_Å": "0.40 0.25 -0.57", "neighbours": "1 O at 1.32 Å, 1 Sn at 2.09 Å and 2 Hf at 2.25 to 2.41 Å", "spin_on_each_atom": {"HSE06": 0.539, "DD-PBE0": 0.535, "r²SCAN": 0.529, "PBEsol": 0.488}, "spin_in_its_sphere_in_HSE06": {"s": 0.013, "p": 0.36}, "isotropic_a_MHz": {"HSE06": 18.6, "DD-PBE0": 17.3, "r²SCAN": 32.5, "PBEsol": 10.8}, "core's_part_of_a_in_HSE06_MHz": -28.8, "axial_b_MHz": {"HSE06": 28.9, "DD-PBE0": 28.7, "r²SCAN": 28.9, "PBEsol": 25.4}, "principal_values_in_HSE06_MHz": [76.4, -11.5, -9.12], "axis_of_b_in_HSE06": "0.72 -0.51 0.47", "quadrupole_coupling_eQVzz/h_MHz": {"HSE06": 3.92, "DD-PBE0": 3.92, "r²SCAN": 4.05, "PBEsol": 3.79}, "η_in_HSE06": 0.96}, {"nucleus": "¹⁷⁷Hf", "count": 1, "place_Å": "-0.30 1.07 -2.73", "from_the_nearest_atom_with_the_most_spin_Å": 2.41, "neighbours": "6 O at 2.03 to 2.23 Å and 1 N at 2.41 Å", "spin_on_each_atom": {"HSE06": 0.026, "DD-PBE0": 0.026, "r²SCAN": 0.026, "PBEsol": 0.029}, "spin_in_its_sphere_in_HSE06": {"s": 0.001, "p": 0.003, "d": 0.017}, "isotropic_a_MHz": {"HSE06": 40.4, "DD-PBE0": 40.5, "r²SCAN": 39.2, "PBEsol": 41.7}, "axial_b_MHz": {"HSE06": 5.47, "DD-PBE0": 5.52, "r²SCAN": 5.33, "PBEsol": 5.6}, "principal_values_in_HSE06_MHz": [51.3, 35.0, 34.8], "axis_of_b_in_HSE06": "0.38 -0.27 0.89"}, {"nucleus": "¹⁷O", "count": 1, "place_Å": "-1.87 0.04 -1.80", "from_the_nearest_atom_with_the_most_spin_Å": 2.59, "neighbours": "3 Hf at 2.09 to 2.18 Å", "spin_on_each_atom": {"HSE06": 0.023, "DD-PBE0": 0.024, "r²SCAN": 0.027, "PBEsol": 0.032}, "spin_in_its_sphere_in_HSE06": {"s": 0.001, "p": 0.019}, "isotropic_a_MHz": {"HSE06": -7.96, "DD-PBE0": -7.8, "r²SCAN": -9.38, "PBEsol": -6.79}, "core's_part_of_a_in_HSE06_MHz": 3.1, "axial_b_MHz": {"HSE06": -4.17, "DD-PBE0": -4.23, "r²SCAN": -4.78, "PBEsol": -5.09}, "principal_values_in_HSE06_MHz": [-16.3, -3.84, -3.75], "axis_of_b_in_HSE06": "0.79 0.06 0.61", "quadrupole_coupling_eQVzz/h_MHz": {"HSE06": 1.61, "DD-PBE0": 1.58, "r²SCAN": 1.5, "PBEsol": 1.34}, "η_in_HSE06": 0.21}, {"nucleus": "¹⁷O", "count": 1, "place_Å": "1.07 -2.27 0.32", "from_the_nearest_atom_with_the_most_spin_Å": 2.76, "neighbours": "1 Sn at 2.02 Å and 2 Hf at 2.02 to 2.13 Å", "spin_on_each_atom": {"HSE06": 0.019, "DD-PBE0": 0.02, "r²SCAN": 0.023, "PBEsol": 0.026}, "spin_in_its_sphere_in_HSE06": {"s": 0.001, "p": 0.015}, "isotropic_a_MHz": {"HSE06": -9.12, "DD-PBE0": -9.11, "r²SCAN": -10.6, "PBEsol": -9.19}, "core's_part_of_a_in_HSE06_MHz": 2.4, "axial_b_MHz": {"HSE06": -3.4, "DD-PBE0": -3.47, "r²SCAN": -4.03, "PBEsol": -4.3}, "principal_values_in_HSE06_MHz": [-15.9, -5.91, -5.55], "axis_of_b_in_HSE06": "-0.20 0.89 -0.41", "quadrupole_coupling_eQVzz/h_MHz": {"HSE06": -2.66, "DD-PBE0": -2.64, "r²SCAN": -2.43, "PBEsol": -2.44}, "η_in_HSE06": 0.49}, {"nucleus": "¹⁷⁷Hf", "count": 1, "place_Å": "2.23 1.54 -0.45", "from_the_nearest_atom_with_the_most_spin_Å": 2.25, "neighbours": "7 O at 2.10 to 2.26 Å and 1 N at 2.25 Å", "spin_on_each_atom": {"HSE06": 0.004, "DD-PBE0": 0.004, "r²SCAN": 0.003, "PBEsol": 0.008}, "spin_in_its_sphere_in_HSE06": {"d": 0.002}, "isotropic_a_MHz": {"HSE06": -11.8, "DD-PBE0": -11.5, "r²SCAN": -11.8, "PBEsol": -9.18}, "axial_b_MHz": {"HSE06": 1.82, "DD-PBE0": 1.83, "r²SCAN": 1.78, "PBEsol": 1.96}, "principal_values_in_HSE06_MHz": [-14.1, -13.2, -8.2], "axis_of_b_in_HSE06": "0.16 0.55 0.82"}, {"nucleus": "¹⁷O", "count": 1, "place_Å": "-1.79 2.52 1.15", "from_the_nearest_atom_with_the_most_spin_Å": 3.59, "neighbours": "4 Hf at 2.13 to 2.28 Å", "spin_on_each_atom": {"HSE06": 0.007, "DD-PBE0": 0.007, "r²SCAN": 0.008, "PBEsol": 0.01}, "spin_in_its_sphere_in_HSE06": {"s": 0.001, "p": 0.006}, "isotropic_a_MHz": {"HSE06": -4.37, "DD-PBE0": -4.39, "r²SCAN": -5.04, "PBEsol": -4.67}, "core's_part_of_a_in_HSE06_MHz": 0.92, "axial_b_MHz": {"HSE06": -1.44, "DD-PBE0": -1.46, "r²SCAN": -1.62, "PBEsol": -1.74}, "principal_values_in_HSE06_MHz": [-7.25, -2.96, -2.9], "axis_of_b_in_HSE06": "0.83 -0.48 -0.29", "quadrupole_coupling_eQVzz/h_MHz": {"HSE06": -1.09, "DD-PBE0": -1.09, "r²SCAN": -1.09, "PBEsol": -1.05}, "η_in_HSE06": 0.36}], "agreement_between_methods": {"about": "Each is against HSE06. The overlap is 1 − Σ|s − s′|/Σ(|s| + |s′|) over all atoms, and is 1 where their spins are the same. The counts and the mean are over the shells above that have a principal value of 5 MHz or more in HSE06, and the mean is of the changes' sizes, in the principal value whose axis lies nearest to that of HSE06's largest. DD-PBE0 has nearly HSE06's share of exact exchange in this host, so their agreement is little test.", "DD-PBE0": {"overlap_of_the_atoms'_spins": 1.0, "shells_with_the_same_sign_of_a": "8 of 8", "same_strongest_shell": true, "mean_change_in_the_largest_principal_value_percent": 2}, "r²SCAN": {"overlap_of_the_atoms'_spins": 0.98, "shells_with_the_same_sign_of_a": "8 of 8", "same_strongest_shell": true, "mean_change_in_the_largest_principal_value_percent": 11}, "PBEsol": {"overlap_of_the_atoms'_spins": 0.94, "shells_with_the_same_sign_of_a": "8 of 8", "same_strongest_shell": true, "mean_change_in_the_largest_principal_value_percent": 14}}, "host_crystal": {"space_group": "P2_1/c", "primitive_cell_Å": ["5.1136 0.0000 -0.0068", "0.0000 5.1816 0.0000", "-0.8647 0.0000 5.2237"], "supercell_matrix": [[-1, 2, -1], [1, 2, 1], [2, -1, -1]], "nearest_image_Å": 12.4}, "run_times": ["a rough start in PBEsol or PBEsol+U, an HSE06 relaxation, and the couplings in HSE06 and then in the three other methods, in VASP (145 atoms): 11,331 s on 16 vCPUs (AMD EPYC)."]}